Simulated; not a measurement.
{"formula": "La2Ni5Ir5", "space_group": "Pmmm", "property": "optical response and colour of a metal", "method": {"name": "r²SCAN", "program": "dft", "known_error": "In our tests on 21 metals, its reflectance near 633 nm missed the measured one by 4 percentage points in the median, but by 19 to 28 in copper, TiN and AuAl₂, and in an earlier test by 38 in VN."}, "notes": ["The spectrum is that of independent particles, without local fields or spin–orbit coupling. The free electrons' damping isn't calculated, but taken as 0.1 eV. The transitions between bands are smeared by 0.1 eV, and their lifetimes, which would smooth peaks and dips, are left out.", "A reflectance is a flat surface's at normal incidence, and the colour is that of its mirror reflection in daylight. They and ε are means over polarisations. The film is free-standing and has that mean ε, and the sunlight is AM1.5G. The sphere is far smaller than the wavelength, and a value for a range is a mean over photon energy.", "r²SCAN misplaces the f levels of La, so the transitions from or to them are unreliable.", "The lowest plasmon is taken as the first energy at which ε₁ rises through zero with an ε₂ under 2, or under 5 if that zero is sharp. The strongest peak of energy loss can lie far higher. Over 8 eV ε₁ often grazes zero, so the plasmon can be many eV wide, and another zero could have counted. Its energy hasn't been tested against measurement."], "values": {"unscreened_plasma_energy_of_free_electrons_eV": 3.75, "least_unscreened_plasma_energy_over_polarisations_eV": 3.33, "polarisation_of_plasmon_and_onset": "along b", "lowest_plasmon_eV": 13.46, "interband_onset_eV": null, "reflectance_percent": {"450 nm": 63, "550 nm": 65, "633 nm": 66, "650 nm": 66}, "permittivity_at_633_nm": {"ε1": -9.7, "ε2": 30}, "interband_ε2": {"0.5 eV": 102, "0.75 eV": 69, "1 eV": 54, "1.25 eV": 50, "1.5 eV": 37, "2 eV": 29, "3 eV": 13, "5 eV": 6.8}, "plasmonic_quality_−ε1/ε2_at_633_nm": 0.32, "colour_CIELAB": {"L*": 85, "a*": 0, "b*": 2, "C*": 2}, "sunlight_absorbed_by_an_opaque_piece_percent": 32, "daylight_through_a_10_nm_film_percent": 16, "width_of_hyperbolic_range_eV": 0.0, "absorption_of_a_small_sphere_in_water_um2_per_um3": {"400 to 700 nm": 13, "700 to 1350 nm": 3.4}, "mean_interband_ε2_from_800_to_2500_nm": 59}, "structure": {"cell": {"a": 4.022, "b": 5.273, "c": 8.944}, "sites": [["La", "1a", 0, 0, 0], ["La", "1g", 0, 0.5, 0.5], ["Ni", "1d", 0.5, 0, 0.5], ["Ni", "2q", 0, 0, 0.3442], ["Ni", "2r", 0, 0.5, 0.1684], ["Ir", "1f", 0.5, 0.5, 0], ["Ir", "4v", 0.5, 0.2458, 0.2534]], "relaxed_in": "r²SCAN", "starting_structure": "a calculated one from the Alexandria database"}, "ground_state": {"method": "r²SCAN", "program": "dft", "energy_above_hull_meV_per_atom": 1, "magnetic_order": "none"}, "notes_on_the_results": {"notes": ["The free electrons' plasma energy is 3.75 eV (3.7 along a, 4.1 along b and 3.3 along c). The plasmon is given for light polarised along b, where the crystal conducts best. That polarisation's ε₁ first rises through zero at 10.18 eV, but with an ε₂ of 2.5 that is too damped to count as a plasmon. With such a loss a zero counts only if its width is under a fifth of its energy, and this one's width is more than that energy. The lowest zero that is sharp, or has little loss, is the plasmon at 13.46 eV.", "For light polarised along b, the ε₂ of the transitions between bands is already over 1 at 0.3 eV, the lowest energy that is looked at, so no onset is given. A clear window, in which it stays under 1 just above the plasmon, is looked for only where the plasmon lies under 5 eV.", "At 633 nm, depending on the polarisation, it reflects 69% along a, 65% along b and 65% along c, a contrast of 5 points by the unrounded values.", "The absorption of a small sphere of it in water has no strong, clear peak between 0.5 and 5 eV, but rises to 78 μm² per μm³ by 5 eV. The sphere's plasmon needs ε₁ near −3.5 and a small ε₂."]}, "run_times": {"this_property": ["r²SCAN single point with independent-particle optics (12 atoms, 336 k-points, 168-point k-mesh for the optics, 232 bands, k·p interpolation between the k-points): 3.8 min on 4 vCPUs (AMD EPYC)."]}}